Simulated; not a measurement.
{"formula": "LaPS", "space_group": "Pnma", "property": "point defect", "of": {"defect": "interstitial H"}, "method": {"name": "HSE06 supercell at one k-point, with the atoms held where r²SCAN left them after a search in PBEsol, and corrected for its size", "program": "VASP 6.6.1, with our DFT code for the band gap and the permittivities, and pydefect 0.10.1 for the correction", "known_error": "Hydrogen's levels were 0.09 eV from measured ones on average in eight semiconductors."}, "notes": ["Charges from +1 to −1 were calculated, in a supercell of 96 atoms whose images lie 11.5 Å apart. There, at one mean-value k-point, away from Γ, VASP relaxed 15 defect structures with PBEsol, and then, with r²SCAN, the best at each charge that the defect held. A relaxation stops, often at its first step in the second functional, once it is predicted to gain under 4 meV more in the first or 8 meV in the second, and that gain is counted. One that runs out of steps may have up to 50 meV left. The size correction (after Kumagai and Oba) uses a static permittivity of 16.2 to 17.2 by axis.", "Only its likeliest places were calculated, so a lower one may have been missed. Only the nearest neighbours are listed, so longer bonds may be left out."], "caution": "Some of these results are doubtful; see the notes after them.", "structure": {"cell": {"a": 5.737, "b": 5.636, "c": 17.342}, "sites": [["La", "4c", 0.0163, 0.25, 0.1374], ["La", "4c", 0.483, 0.25, 0.8504], ["P", "8d", 0.1879, 0.0497, 0.503], ["S", "4c", 0.0144, 0.25, 0.311], ["S", "4c", 0.4876, 0.25, 0.6801]], "relaxed_in": "r²SCAN", "starting_structure": "a calculated one from the Materials Project"}, "values": {"host_band_gap_eV": 0.74, "stable_charges": [1, 0], "further_charges_may_be_stable": true, "transition_levels": [{"charges": "+1/0", "above_valence_band_eV": null, "below_conduction_band_eV": null}]}, "ground_state": {"method": "r²SCAN", "program": "our DFT code", "energy_above_hull_meV_per_atom": 0, "magnetic_order": "none"}, "notes_on_the_results": {"notes": ["VASP then ran HSE06 on three of the defect's structures and on the perfect cell, with the atoms held. Those are the states that were stable in r²SCAN or might become so, and the hybrid hasn't tested any other charge. The valence-band top is the perfect cell's highest level, moved by r²SCAN's step from its k-point to the true top, and the gap of 0.7 eV is HSE06's by our DFT code.", "As the Fermi level rises through the gap, the defect's charge goes from +1 to 0. (+1/0) isn't settled: at a charge of 0, not every starting structure settled in the search for a distortion that traps its electron. It isn't known whether the defect can turn negative.", "Counting from the valence-band top, the study from r²SCAN's energies, in the same gap, has (+1/0) not settled.", "At a charge of +1, it has 1 P at 1.47 Å.", "In HSE06 some of the charge is in a band at a charge of 0, so that state is left out.", "Much of the conduction-band bottom lies on La, whose 4f levels r²SCAN misplaces, so the defect's levels are less sure than usual.", "These further numbers aren't settled. A state at a charge of 0 isn't counted, since some of the charge is in a band. If it is counted, then by HSE06's own states, at +1, 0 and −1, (+1/0) lies 0.25 eV inside the conduction band. The energy of so spread an electron depends on the cell. At its one k-point, the perfect crystal's lowest empty level lies 0.43 eV above the conduction-band bottom, and the electron gains up to 0.06 eV by exchange with itself.", "The remaining notes are on the crystal's structure and ground state.", "Learned potentials relaxed some other structures of this formula and put them higher, and DFT didn't calculate them, so one may still be lower.", "In r²SCAN, a gap as narrow as this crystal's is often half the real one, or less."]}, "run_times": {"this_property": ["Our DFT code, r²SCAN single point (24 atoms, 18 k-points): 19 s on 4 vCPUs (AMD EPYC).", "Our DFT code, HSE06 single point with band energies (24 atoms, 18 k-points, bands at 5 k-points): 3.4 min on 32 vCPUs (AMD EPYC).", "Our DFT code, r²SCAN single point with band energies (24 atoms, 36 k-points, bands at 4 k-points): 34 s on 4 vCPUs (AMD EPYC).", "Our DFT code, r²SCAN DFPT Γ-point phonons, permittivity and Born charges with their ground state (24 atoms, 50 k-points, further k-points of its own for the field's response): 3.5 min on 16 vCPUs (AMD EPYC).", "pydefect, finite-size charge corrections, 28 runs: 2 to 5 s each on 4 vCPUs, summing to 94 s.", "Its runs, timed or not, include those on the perfect crystal, and the semilocal search for the defect's structures."]}}